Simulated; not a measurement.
{"formula": "LuTeCl", "space_group": "Pmmn", "property": "relaxed structure and formation energy", "method": {"name": "r²SCAN+rVV10", "program": "dft", "known_error": "On layered crystals in our tests, it missed measured formation enthalpies by 0.08 eV per atom and volumes by 1.9% on average. Its competing phases and elements may have used any of our builds. Put on one zero, their energies agreed within 0.13 meV per atom in nine of ten, but about one magnetic run in fifty ended in another state."}, "notes": ["The values with spin–orbit coupling rest on a further run, with no atom moved. All the others leave it out.", "The hull is built from a list of measured and predicted phases of these elements, in the same method. Most of those were relaxed by a learned potential and then loosely by DFT, which in a few left the potential's cell as it was.", "Our list of phases has no other structure of this formula, so none was compared.", "The gap in r²SCAN+rVV10 is typically 20 to 30% too narrow, by our tests."], "structure": {"origin_choice": 2, "cell": {"a": 4.04, "b": 5.956, "c": 7.769}, "sites": [["Lu", "2a", 0.25, 0.25, 0.1518], ["Te", "2b", 0.25, 0.75, 0.1373], ["Cl", "2b", 0.25, 0.75, 0.6363]], "relaxed_in": "r²SCAN+rVV10", "before_relaxation": {"source": "a guess, made by putting other elements into a structure that a learned potential had relaxed, and scaling its cell", "space_group": "Pmmn", "origin_choice": 2, "cell": {"a": 4.089, "b": 5.727, "c": 8.458}, "sites": [["Lu", "2a", 0.25, 0.25, 0.1389], ["Te", "2b", 0.25, 0.75, 0.1067], ["Cl", "2b", 0.25, 0.75, 0.6532]]}}, "values": {"formation_energy_eV_per_atom": -1.986, "energy_above_hull_meV_per_atom": 40, "cohesive_energy_eV_per_atom": 4.79, "band_gap_eV": 1.38, "gap_is_direct": false, "least_direct_gap_eV": 1.68, "density_g_per_cm3": 6.01, "volume_Å3_per_atom": 31.16, "magnetic_order": "none", "formation_energy_with_spin_orbit_eV_per_atom": -1.978, "band_gap_with_spin_orbit_eV": 1.3, "least_direct_gap_with_spin_orbit_eV": 1.6, "dimensions_of_bonding": 2, "is_polar": false, "nearest_neighbours_Å": {"Lu–Cl": 2.61, "Lu–Te": 2.98}, "neighbours": {"Lu": "2 Cl at 2.61 Å (102° apart) and 4 Te (2 at 2.98 and 2 at 3.02 Å) [LuCl₂Te₄ octahedron, angles 84 to 102°]", "Te": "4 Lu (2 at 2.98 and 2 at 3.02 Å)", "Cl": "2 Lu at 2.61 Å (102° apart)"}, "lowest_mixture_of_other_formulas": [{"formula": "Lu2Te3", "space_group": "Fddd", "share_of_atoms": 0.556, "formation_energy_eV_per_atom": -1.55, "structure_is_from": "the Materials Project"}, {"formula": "LuCl3", "space_group": "R-3", "share_of_atoms": 0.444, "formation_energy_eV_per_atom": -2.621, "structure_is_by_analogy": true}], "energy_above_that_mixture_meV_per_atom": 40}, "notes_on_the_results": {"notes": ["DFT reaches this structure both by itself and after a learned potential has taken the relaxation's first steps. No distortion of lower symmetry was looked for, except any that an order of spins or orbitals brings, so the crystal may be unstable against one.", "Through its 4 Te and 2 Cl, Lu shares edges with 6 Lu, and corners with 2 Lu (Lu–Te–Lu 176°).", "The strongest bonds, judged by their lengths, form layers, and the shortest contact between those is Te–Cl at 3.88 Å.", "The formation energy is relative to hcp Lu (ferromagnetic in r²SCAN+rVV10, unlike the real metal; the moments lower that metal by about 25 meV per Lu atom), trigonal Te and Cl₂ molecules.", "No moments survive from a start with parallel spins.", "The band gap is indirect, from the zone-boundary point k = (0, 0, 0.5) to the zone-boundary point k = (0.5, 0, 0). The least direct gap lies at Γ. Here k is in the reciprocal axes of the conventional cell."]}, "run_times": {"relaxation_and_ground_state": ["The learned potential PET-MAD, first guess at the structure, which DFT may not use (6 atoms): 10 s on 4 vCPUs (AMD EPYC).", "r²SCAN+rVV10 single point, 3 runs (6 atoms): from 5 s (36 k-points) to 12 s (48 k-points, spin-polarised) on 4 vCPUs (Intel Xeon), summing to 28 s.", "r²SCAN+rVV10 relaxation, 3 runs (6 atoms): from 8 s (36 k-points, 3 steps) to 22 s (48 k-points, 7 steps) on 4 vCPUs (Intel Xeon), summing to 43 s.", "r²SCAN+rVV10 relaxation (6 atoms, 210 k-points, 4 steps): 13 s on 16 vCPUs (Intel Xeon).", "r²SCAN+rVV10 single point with band energies, 3 runs (6 atoms, 48 k-points): from 7 s (bands at 7 k-points) to 25 s (bands at 89 k-points) on 4 vCPUs (Intel Xeon), summing to 41 s.", "r²SCAN+rVV10+SOC single point with band energies (6 atoms, 36 k-points, bands at 14 k-points): 15 s on 16 vCPUs (Intel Xeon).", "Together these used 16 vCPU-minutes."]}}